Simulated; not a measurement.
{"formula": "Ca2Pd4AgAs3", "space_group": "P-4m2", "property": "Bader charges", "method": {"name": "r²SCAN, with Bader's analysis of the density", "program": "our DFT code", "known_error": "In our tests on over 100 crystals, our DFT code's and VASP's mean charges of an element differed by 0.01 e in the median, and by about 0.3 e at most, in perchlorates, where our DFT code's match a calculation with all the electrons."}, "notes": ["Sites are numbered by element in the order of the structure's list, and are given only where an element's atoms differ by 0.05 e or more.", "A Bader charge is not an oxidation state: in a salt it's usually smaller, and in an alloy it also counts how the atoms share the space.", "Our own script averages the atoms' charges, and gives any maximum of the density on a bond between two like atoms of a non-metal or metalloid to those atoms.", "Electrons between the atoms, as in an electride, count as an atom's unless the density has a maximum there."], "structure": {"cell": {"a": 4.251, "c": 10.609}, "sites": [["Ca", "2g", 0, 0.5, 0.2463], ["Pd", "1a", 0, 0, 0], ["Pd", "1b", 0.5, 0.5, 0], ["Pd", "2g", 0, 0.5, 0.6453], ["Ag", "1c", 0.5, 0.5, 0.5], ["As", "1d", 0, 0, 0.5], ["As", "2g", 0, 0.5, 0.8692]], "relaxed_in": "r²SCAN", "starting_structure": "a calculated one from the Alexandria database"}, "values": {"mean_charges_e": {"Ca": 1.46, "Pd": -0.43, "Ag": -0.04, "As": -0.39}, "charges_of_unlike_sites_e": {"Pd1": -0.3, "Pd2": -0.3, "Pd3": -0.56, "As1": -0.43, "As2": -0.37}, "mean_basin_volumes_Å3": {"Ca": 14.1, "Pd": 20.4, "Ag": 19.0, "As": 21.0}}, "ground_state": {"method": "r²SCAN", "program": "our DFT code", "energy_above_hull_meV_per_atom": 81, "magnetic_order": "none"}, "run_times": {"this_property": ["Our DFT code, r²SCAN single point with Bader charges (10 atoms, 432 k-points): 81 s on 4 vCPUs (Intel Xeon)."]}}